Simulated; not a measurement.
{"formula": "Ba4Y2Cu5PdO14", "space_group": "Fmmm", "property": "magnetic ground state among collinear orders", "method": {"name": "r²SCAN", "program": "dft", "known_error": "On oxides and halides that come out as metals without a U in our tests, it told rightly whether a magnet has a net moment or is an antiferromagnet in 25 of 44, and gave moments to 32 of 38 that have no magnetic order. Its competing phases and elements may have used any of our builds. Put on one zero, their energies agreed within 0.13 meV per atom in nine of ten, but about one magnetic run in fifty ended in another state."}, "notes": ["The moments are spins alone, and a site's is that within a sphere whose radius is about 0.4 of its atom's shortest bond.", "A label such as Cu2 counts that element's sites, in the structure's order.", "r²SCAN binds monovalent Cu in oxides too weakly against divalent Cu and the metal, by about 0.1 eV for each Cu atom in our test against measurement. So it makes Cu₂O unstable against CuO and Cu, though the real one is stable.", "Without a U, r²SCAN can turn an insulating oxide or halide with moments into a metal.", "r²SCAN can give a metal moments that are too large, or that the real one lacks, and can choose the wrong order."], "caution": "Some of these results are doubtful; see the notes after them.", "values": {"magnetic_order": "ferrimagnetic", "kind_of_order_is_decided_in_this_method": true, "net_moment_μB_per_formula_unit": 0.78, "magnetisation_T": 0.026, "site_moments_μB": {"Cu2": -0.41, "Cu3": 0.45, "Pd": 0.23, "O1": 0.05, "O3": 0.11}, "spin_polarisation_at_fermi_level_percent": -49, "list_of_orders": [{"order": "the ground state's order (spins opposed in all of the Cu2–Cu3 pairs at 3.35 Å, all at 3.82 Å, all at 3.89 Å, none of the Cu3–Pd pairs at 4.17 Å and none of the Pd–Pd pairs at 5.45 Å)", "energy_meV_per_magnetic_atom": 0}, {"order": "spins opposed in none of the Cu2–Cu3 pairs at 3.35 Å, all at 3.82 Å, all at 3.89 Å, half of the Cu3–Pd pairs at 4.17 Å and none of the Pd–Pd pairs at 5.45 Å", "energy_meV_per_magnetic_atom": 6.2}, {"order": "spins opposed in all of the Cu2–Cu3 pairs at 3.35 Å, none at 3.82 Å, none at 3.89 Å, half of the Cu3–Pd pairs at 4.17 Å and none of the Pd–Pd pairs at 5.45 Å (0.2 μB on Cu)", "energy_meV_per_magnetic_atom": 26}]}, "structure": {"cell": {"a": 7.633, "b": 7.781, "c": 23.441}, "sites": [["Ba", "16j", 0.25, 0.25, 0.0922], ["Y", "8f", 0.25, 0.25, 0.25], ["Cu", "4a", 0, 0, 0], ["Cu", "8i", 0, 0, 0.1788], ["Cu", "8i", 0, 0, 0.3219], ["Pd", "4b", 0, 0, 0.5], ["O", "8h", 0, 0.2398, 0], ["O", "8i", 0, 0, 0.0794], ["O", "8i", 0, 0, 0.4156], ["O", "16m", 0, 0.2489, 0.1891], ["O", "16n", 0.249, 0, 0.1896]], "relaxed_in": "r²SCAN", "starting_structure": "a calculated one from the Alexandria database"}, "ground_state": {"method": "r²SCAN", "program": "dft", "energy_above_hull_meV_per_atom": 20}, "notes_on_the_results": {"notes": ["By their coarse meshes of k-points, the list's energies can be several meV off.", "The polarisation is averaged over about 0.1 eV, and is negative since it favours the minority spin.", "Spins are opposed in all of the Cu2–Cu3 pairs at 3.35 Å and in all at 3.82 Å. The pairs that O bridges at over 140° are Cu–O–Cu at 3.82 Å (164°) and 3.89 Å (165°), all opposed; and Cu–O–Pd at 4.17 Å (180°), all parallel.", "This is the lowest state found from 15 collinear starts. The list's distances and energies, per magnetic atom, are from rougher runs with fewer k-points, on the structure relaxed from parallel spins. Some spins of a parallel start turned over by themselves, so there is no relaxed parallel state to compare with. One of the rougher runs did end with its spins parallel (0.2 μB on Cu), at +29 on the list's scale. The list leaves out further states, from +29 up. The atoms that count as magnetic here are 4/5 of the Cu and all of the Pd."]}}